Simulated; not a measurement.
{"formula": "AuSn2Bi", "space_group": "Cmcm", "property": "orbital make-up of the electronic states", "method": {"name": "r²SCAN+rVV10, with Löwdin's projections of the states", "program": "our DFT code", "known_error": "In our tests on 61 crystals, our DFT code and VASP agreed within 0.05 eV on a centre and 1 point on a share nine times in ten, but another choice of orbitals often changes a share by 10 to 60% of itself, and typically moves a centre by 0.1 eV, or by 0.3 for an early metal's d and 0.7 for a metal's p."}, "notes": ["Our DFT code projects the states on free atoms' orbitals, made orthogonal by Löwdin's method, and our own script averages over energy, so counts and shares are approximate.", "A shell's centre is the mean energy of the middle 80% of its filled states, over all its element's atoms, and its marks are the means around their 10% and 90% points. Its count includes its share of the bonds, so a formally empty shell has one too.", "Energies are from the Fermi level, and states are counted down to −12 eV, or −17 for Sn 5s, Sn 5p, Bi 6s and Bi 6p. A shell may have gaps between its marks, so its centre is a mean and needn't be a level. Weight in a distant band can pull a mark far out, and the centre too.", "Densities of states are of both spins, and are converged to about 5%, except beside narrow peaks and in dips. Those at the Fermi level are averaged over about 0.1 eV, so beside a steep edge they take in its tail.", "The rest of the states lies in shells that aren't named, such as most elements' outer s, or in no orbital, as between the atoms. Most metals' empty p shells aren't projected on, so their neighbours' counts and shares take in part of that weight.", "These states are calculated without spin–orbit coupling, which would split Au 5d, Bi 6p and Sn 5p."], "values": {"filled_shells": {"Au 5d": {"electrons_per_atom": 9.6, "centre_eV": -5.27, "lower_mark_eV": -6.6, "upper_mark_eV": -3.8}, "Sn 5s": {"electrons_per_atom": 1.6, "centre_eV": -7.09, "lower_mark_eV": -10.2, "upper_mark_eV": -2.0}, "Sn 5p": {"electrons_per_atom": 2.5, "centre_eV": -3.46, "lower_mark_eV": null, "upper_mark_eV": -0.7}, "Bi 6s": {"electrons_per_atom": 1.8, "centre_eV": -10.9, "lower_mark_eV": -12.3, "upper_mark_eV": -6.0}, "Bi 6p": {"electrons_per_atom": 3.1, "centre_eV": -2.63, "lower_mark_eV": -6.5, "upper_mark_eV": -0.7}}, "states_at_the_fermi_level_per_eV_per_atom": 0.36, "mean_states_per_eV_per_atom_in_ranges_from_the_fermi_level": {"−1.5 to 0 eV": 0.45, "−0.3 to 0 eV": 0.38, "0 to 0.3 eV": 0.34, "0 to 1.5 eV": 0.4}, "shares_at_the_fermi_level_percent": {"Sn 5p": 44, "Bi 6p": 26, "Sn 5s": 13, "Au 5d": 6, "Bi 6s": 2, "the rest": 9}, "states_at_the_fermi_level_per_eV_per_atom_of_its_element": {"Au 5d": 0.091, "Sn 5s": 0.09, "Sn 5p": 0.31, "Bi 6s": 0.031, "Bi 6p": 0.37}}, "structure": {"cell": {"a": 3.344, "b": 28.496, "c": 4.622}, "sites": [["Au", "4c", 0, 0.1898, 0.25], ["Sn", "4c", 0, 0.2882, 0.25], ["Sn", "4c", 0, 0.6116, 0.25], ["Bi", "4c", 0, 0.4538, 0.25]], "relaxed_in": "r²SCAN+rVV10", "starting_structure": "a calculated one from the Alexandria database"}, "ground_state": {"method": "r²SCAN+rVV10", "program": "our DFT code", "energy_above_hull_meV_per_atom": 74, "magnetic_order": "none"}, "notes_on_the_results": {"notes": ["Part of Sn 5p lies far down, among the s bands, which pull its lower mark down to −8.3 eV, so that isn't given as a value.", "Within 1.5 eV of the Fermi level the density of states, per eV and atom and averaged over about 0.1 eV, is highest (0.59) at the lower end of that range. Within 1.5 eV of the Fermi level it is lowest (0.33) at +0.25 eV."]}, "run_times": {"this_property": ["Our DFT code, r²SCAN+rVV10 single point with density of states (8 atoms, 968 k-points, 5,600-point k-mesh for the density of states): 72 s on 16 vCPUs (AMD EPYC)."]}}